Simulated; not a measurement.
{"formula": "Cs2SrPuO4", "space_group": "P2/m", "property": "electric field gradients and quadrupole couplings", "method": {"name": "r²SCAN+U (U = 1 eV on Pu)", "program": "dft", "known_error": "In our tests on 74 crystals, none a known magnet or with a U, 83 quadrupole couplings lay typically 10% from the measured ones, but small ones can be far off, and in four salts with nearly degenerate d orbitals Fe's Mössbauer splittings were mostly 1.6 to 3 times too large."}, "notes": ["The gradients are for atoms at rest. Vzz is the tensor's principal value of largest size. A coupling is the size of eQVzz/h, for the isotope's tabulated quadrupole moment Q (Stone, IAEA, INDC(NDS)-0833, 2021). A site's number counts its element's sites in the structure's order.", "Spin–orbit coupling is left out, which can move the gradients at and beside Pu. In our tests it moved some heavy elements' by next to nothing, and Bi's in Bi₂Se₃ by over half.", "The gradients are those of the magnetic state, whose order, uneven filling of the orbitals or slight distortion can give a site a gradient or an asymmetry that the structure's symmetry forbids. Where it makes a site's atoms differ, the largest is given. An NQR line leaves out the hyperfine field of that order, which would split it.", "The remaining notes are on the crystal's structure and ground state.", "With spin–orbit coupling a gap in r²SCAN+U is usually too narrow, so it needn't be nearer the real one than the gap without.", "r²SCAN+U can choose the wrong magnetic order, or give one to a crystal that really has none."], "caution": "The crystal's structure or ground state is in some doubt; see the notes after the results.", "structure": {"cell": {"a": 6.376, "b": 3.679, "c": 7.187, "beta": 107.88}, "sites": [["Cs", "1a", 0, 0, 0], ["Cs", "1e", 0.5, 0.5, 0], ["Sr", "1f", 0, 0.5, 0.5], ["Pu", "1g", 0.5, 0, 0.5], ["O", "2m", 0.2646, 0, 0.6655], ["O", "2n", 0.2994, 0.5, 0.329]], "relaxed_in": "r²SCAN+U (U = 1 eV on Pu)", "starting_structure": "a calculated one from the Alexandria database"}, "values": {"sites": {"Cs1": {"Vzz_1e21_V_per_m2": -17.0, "asymmetry": 0.01, "isotope": "133Cs", "quadrupole_coupling_size_MHz": 1.41, "highest_NQR_line_MHz": 0.302}, "Cs2": {"Vzz_1e21_V_per_m2": -28.0, "asymmetry": 0.32, "isotope": "133Cs", "quadrupole_coupling_size_MHz": 2.32, "highest_NQR_line_MHz": 0.493}, "Sr": {"Vzz_1e21_V_per_m2": 11.3, "asymmetry": 0.51, "isotope": "87Sr", "quadrupole_coupling_size_MHz": 83.0, "highest_NQR_line_MHz": 13.5}, "Pu": {"Vzz_1e21_V_per_m2": null}, "O1": {"Vzz_1e21_V_per_m2": 1.56, "asymmetry": 0.19, "Vzz_axis": "towards a neighbouring Pu", "isotope": "17O", "quadrupole_coupling_size_MHz": 0.968, "highest_NQR_line_MHz": 0.288}, "O2": {"Vzz_1e21_V_per_m2": -2.3, "asymmetry": 0.11, "Vzz_axis": "towards a neighbouring Sr", "isotope": "17O", "quadrupole_coupling_size_MHz": 1.43, "highest_NQR_line_MHz": 0.427}}}, "ground_state": {"method": "r²SCAN+U", "program": "dft", "energy_above_hull_meV_per_atom": 0, "magnetic_order": "antiferromagnetic"}, "notes_on_the_results": {"notes": ["In 10²¹ V/m², Vzz comes out as +50.1 (asymmetry 0.07) at Pu. That isn't given as a value, since the f shell may be partly filled, and this calculation can't be relied on for which of its orbitals are filled.", "By Löwdin's projections, O1's p orbital along the axis of Vzz holds 1.59 electrons, and the two across it 1.65 each on average; O2's p orbital along the axis of Vzz holds 1.67 electrons, and the two across it 1.61 each on average. These counts move charge from anions to cations, so they compare only between sites with like neighbours, and to about 0.03 electron. In our tests an imbalance of under 0.2 electron followed the gradient poorly.", "The remaining notes are on the crystal's structure and ground state.", "The ground state's moments on plutonium are the spins alone, without the orbital moments that spin–orbit coupling brings. The real moments on plutonium, and their order, may be quite different, or they may vanish.", "The electrons with a U may settle in several states, and this is the lowest that a search found in this cell."]}, "run_times": {"this_property": ["r²SCAN+U single point with electric field gradients (16 atoms, 120 k-points, spin-polarised): 27 s on 16 vCPUs (Intel Xeon).", "r²SCAN+U single point (16 atoms, 120 k-points, spin-polarised): 23 s on 16 vCPUs (Intel Xeon).", "Together these used 13 vCPU-minutes."]}}